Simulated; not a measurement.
{"material": "amorphous Ge₀.₅Ti₀.₅O₁.₄₅N₀.₃₆ on Si", "family": "amorphous insulators on silicon, germanium and other cubic channels", "design": {"channel": "Si", "host": "Ti", "guest": "Ge", "share": 0.5, "nitrogen": 0.2}, "what": "one periodic stack of amorphous Ge₀.₅Ti₀.₅O₁.₄₅N₀.₃₆ and Si(001), with two interfaces", "formula": "Ti22Ge22N18O77Si88", "method": "A stack is periodic, with two abrupt interfaces on Si(001), and has no native oxide, interlayer, hydrogen or fixed charge. The insulator has just enough extra anions to take the electrons of the faces' cut bonds. The insulator was melted and quenched between the faces by the learned potential PET-MAD, with every mass set to 25 u, under restraints that keep the channel whole, its back bonds free of anions, the anions apart and the film unpolarised. Then r²SCAN relaxed it for up to about eight steps at one k-point, with the channel's inner planes held, and lined up the two sides by the potentials at their atoms. The insulator's edges are medians over 6 cells of the glass alone, which PET-MAD quenched and r²SCAN relaxed. They are from PBE0 with 1/ε∞ of exact exchange, in one snapshot of PET-MAD's zero-point and 300 K vibrations. The channel's edges are HSE06's at r²SCAN's lattice, with the valence edge raised as spin–orbit coupling raises r²SCAN's. The code is our DFT code, but for the channel's lattice and spin–orbit shift and the glass's ε∞, which are VASP's.", "check_against_measurements": {"summary": "This method failed its check, against internal photoemission from one group on 12 channels and photoemission from seven groups on silicon. Between channels, a change in the insulator's conduction edge over the channel's valence edge was 0.68 eV off (root mean square), where 0.5 was allowed and predicting no change gives 0.70. A change of insulator was 0.69 eV off for electrons, against 0.64, and 0.87 for holes, against 0.92. Without silica, both were about twice as far off as predicting no change. Against internal photoemission, the conduction edges of insulators other than silica lay 0.5 eV too low on silicon, on average, and 0.5 eV too high on germanium. Barriers for holes were 0.7 eV too high on average, and Al₂O₃'s and HfO₂'s on silicon 0.9 to 2.3 eV too high. Nine of the alloy channels weren't compared, SiGe among them. The channel's gap, which the barrier for electrons subtracts, is unchecked, as are the density, the permittivity and the bonds.", "properties": {}}, "caveats": ["The potential feels no long-range field, and it sets where the ions near the interface end up, and so the interface's dipole. Melting eight pairs again in r²SCAN moved their mean barriers by up to 0.7 eV, and the standard errors leave that out.", "A stack has a gap if r²SCAN gives it over 0.3 eV at its one k-point. The others are averaged in, and the mean is unsound if they are the majority.", "By our own rule, a cell is partly crystallised if its cations' strongest Bragg peak is over half a perfect crystal's. Glassy ones have 0.15 to 0.4 of it, and some lie between.", "The hybrid's gaps of these glasses can miss those of real films by about 2 eV either way. Silica's is 9.9 eV against a measured 8.9 (Afanas'ev and Stesmans, 2000)."], "against_photoemission": "This very pair wasn't compared. In the check's TiO₂ on Si, the barrier for holes is 1.13 eV above one group's measured value. Nitrogen moves the valence edge, and this design may miss by another amount.", "this_stack": {"electron_barrier_ev": 1.683, "hole_barrier_ev": 1.906, "r2scan_gap_at_one_k_point_ev": 0.567}, "mean_of_all_stacks": {"electron_barrier_ev": null, "hole_barrier_ev": null, "percent_with_a_gap": 30.0}, "partly_crystallised": false, "strongest_bragg_peak_of_the_cations": 0.17, "mean_atom_of_the_channel_faces": {"bonds_to_insulator_anions": 2.125, "bonds_to_insulator_cations": 0.062, "bonds_along_the_face": 0.0, "share_with_under_four_bonds": 0.0}, "largest_force_left_ev_angstrom": 0.073, "quench_ps": 15.0, "structure_from_learned_potential": {"lattice_angstrom": [[10.88, 0.0, 0.0], [0.0, 10.88, 0.0], [0.0, 0.0, 31.481]], "sites_fractional": [["Si", 0.0165, 0.035, 0.4274], ["Si", 0.2122, 0.2493, 0.4333], ["Si", 0.0128, 0.5246, 0.4282], ["Si", 0.2228, 0.7199, 0.4397], ["Si", 0.5181, 0.0342, 0.4331], ["Si", 0.7327, 0.2409, 0.4226], ["Si", 0.546, 0.5044, 0.4368], ["Si", 0.6645, 0.7517, 0.4519], ["Si", 0.1213, 0.3846, 0.3841], ["Si", 0.3668, 0.1367, 0.3928], ["Si", 0.1229, 0.869, 0.3928], ["Si", 0.3822, 0.6212, 0.3973], ["Si", 0.6275, 0.3829, 0.3824], ["Si", 0.8791, 0.1332, 0.3829], ["Si", 0.6231, 0.8778, 0.3918], ["Si", 0.8665, 0.6433, 0.3923], ["Si", 0.0028, 0.2568, 0.3421], ["Si", 0.2505, 0.9985, 0.3488], ["Si", 0.9982, 0.7512, 0.3468], ["Si", 0.2603, 0.5056, 0.3468], ["Si", 0.4952, 0.2511, 0.3456], ["Si", 0.7501, 0.9972, 0.3459], ["Si", 0.4975, 0.7494, 0.3489], ["Si", 0.7601, 0.5097, 0.3454], ["Si", 0.125, 0.125, 0.3024], ["Si", 0.375, 0.375, 0.3024], ["Si", 0.125, 0.625, 0.3024], ["Si", 0.375, 0.875, 0.3024], ["Si", 0.625, 0.125, 0.3024], ["Si", 0.875, 0.375, 0.3024], ["Si", 0.625, 0.625, 0.3024], ["Si", 0.875, 0.875, 0.3024], ["Si", 0.0, 0.0, 0.2592], ["Si", 0.25, 0.25, 0.2592], ["Si", 0.0, 0.5, 0.2592], ["Si", 0.25, 0.75, 0.2592], ["Si", 0.5, 0.0, 0.2592], ["Si", 0.75, 0.25, 0.2592], ["Si", 0.5, 0.5, 0.2592], ["Si", 0.75, 0.75, 0.2592], ["Si", 0.125, 0.375, 0.216], ["Si", 0.375, 0.125, 0.216], ["Si", 0.125, 0.875, 0.216], ["Si", 0.375, 0.625, 0.216], ["Si", 0.625, 0.375, 0.216], ["Si", 0.875, 0.125, 0.216], ["Si", 0.625, 0.875, 0.216], ["Si", 0.875, 0.625, 0.216], ["Si", 0.0, 0.25, 0.1728], ["Si", 0.25, 0.0, 0.1728], ["Si", 0.0, 0.75, 0.1728], ["Si", 0.25, 0.5, 0.1728], ["Si", 0.5, 0.25, 0.1728], ["Si", 0.75, 0.0, 0.1728], ["Si", 0.5, 0.75, 0.1728], ["Si", 0.75, 0.5, 0.1728], ["Si", 0.125, 0.125, 0.1296], ["Si", 0.375, 0.375, 0.1296], ["Si", 0.125, 0.625, 0.1296], ["Si", 0.375, 0.875, 0.1296], ["Si", 0.625, 0.125, 0.1296], ["Si", 0.875, 0.375, 0.1296], ["Si", 0.625, 0.625, 0.1296], ["Si", 0.875, 0.875, 0.1296], ["Si", 0.9973, 0.9988, 0.0871], ["Si", 0.2489, 0.2537, 0.0851], ["Si", 0.9978, 0.5011, 0.0846], ["Si", 0.2476, 0.7551, 0.086], ["Si", 0.4994, 0.9972, 0.0851], ["Si", 0.7478, 0.2531, 0.088], ["Si", 0.4989, 0.4982, 0.0876], ["Si", 0.7544, 0.7498, 0.0848], ["Si", 0.1236, 0.3786, 0.0403], ["Si", 0.3714, 0.1228, 0.0427], ["Si", 0.1178, 0.8757, 0.0422], ["Si", 0.3645, 0.6152, 0.0482], ["Si", 0.6168, 0.3683, 0.0448], ["Si", 0.8746, 0.1303, 0.0471], ["Si", 0.6337, 0.8787, 0.0416], ["Si", 0.8744, 0.6237, 0.0389], ["Si", 0.0051, 0.2339, 1.0], ["Si", 0.2161, 0.0286, 0.0016], ["Si", 0.0267, 0.7281, 0.9959], ["Si", 0.2391, 0.5208, 0.9983], ["Si", 0.5184, 0.2213, 0.9996], ["Si", 0.7429, 0.0292, 0.9996], ["Si", 0.5689, 0.7554, 0.9849], ["Si", 0.7137, 0.5139, 0.0027], ["N", 0.7133, 0.9897, 0.7468], ["O", 0.762, 0.2857, 0.6477], ["Ge", 0.6398, 0.4623, 0.8476], ["N", 0.4739, 0.938, 0.8954], ["Ti", 0.7552, 0.8759, 0.643], ["Ge", 0.5499, 0.7062, 0.818], ["O", 0.477, 0.9998, 0.4818], ["O", 0.1442, 0.5806, 0.8773], ["N", 0.6946, 0.1062, 0.5202], ["O", 0.6659, 0.3231, 0.822], ["Ge", 0.3887, 0.358, 0.5081], ["Ti", 0.558, 0.9946, 0.72], ["Ge", 0.11, 0.959, 0.697], ["O", 0.6575, 0.8483, 0.6002], ["O", 0.1401, 0.629, 0.988], ["Ti", 0.3867, 0.3732, 0.9174], ["O", 0.5833, 0.697, 0.8732], ["Ti", 0.7491, 0.9359, 0.8032], ["Ti", 0.6134, 0.4387, 0.6084], ["Ge", 0.8655, 0.3192, 0.6893], ["N", 0.3962, 0.7539, 0.8141], ["Ti", 0.2536, 0.6693, 0.8419], ["O", 0.906, 0.8804, 0.7983], ["Ge", 0.0702, 0.5965, 0.5824], ["Ge", 0.6513, 0.5316, 0.7279], ["Ge", 0.1595, 0.368, 0.686], ["O", 0.3049, 0.4715, 0.9554], ["Ti", 0.5431, 0.0732, 0.5414], ["N", 0.1297, 0.4884, 0.7264], ["O", 0.9841, 0.4254, 0.4675], ["N", 0.156, 0.7543, 0.8042], ["O", 0.971, 0.0197, 0.8924], ["O", 0.7271, 0.5299, 0.6368], ["Ge", 0.2337, 0.7957, 0.6244], ["O", 0.7453, 0.8228, 0.488], ["O", 0.272, 0.8111, 0.4772], ["O", 0.3939, 0.4853, 0.7201], ["O", 0.5857, 0.0894, 0.6027], ["Ge", 0.123, 0.4569, 0.4954], ["O", 0.9452, 0.7367, 0.8659], ["O", 0.2824, 0.3287, 0.8777], ["O", 0.6661, 0.791, 0.7953], ["O", 0.1955, 0.1956, 0.5811], ["Ti", 0.3031, 0.8435, 0.7725], ["O", 0.2853, 0.2755, 0.7006], ["O", 0.4716, 0.1874, 0.8582], ["Ti", 0.9308, 0.2287, 0.8179], ["Ti", 0.8598, 0.4063, 0.9182], ["Ge", 0.8297, 0.0531, 0.7141], ["O", 0.6591, 0.8011, 0.9466], ["O", 0.1315, 0.0811, 0.6614], ["O", 0.7655, 0.3086, 0.4677], ["O", 0.76, 0.0534, 0.662], ["O", 0.2071, 0.4164, 0.6348], ["Ti", 0.6503, 0.2933, 0.5094], ["Ge", 0.205, 0.3571, 0.5836], ["O", 0.5919, 0.5519, 0.8038], ["Ti", 0.8905, 0.8926, 0.913], ["O", 0.6257, 0.1406, 0.4367], ["Ti", 0.4953, 0.9164, 0.6179], ["O", 0.7428, 0.4464, 0.9588], ["N", 0.9217, 0.2641, 0.9563], ["O", 0.5761, 0.9048, 0.6716], ["O", 0.9208, 0.2786, 0.874], ["Ge", 0.3663, 0.5848, 0.5776], ["O", 0.155, 0.8197, 0.673], ["O", 0.0077, 0.7215, 0.5538], ["O", 0.858, 0.2054, 0.7294], ["O", 0.5411, 0.1553, 0.6958], ["O", 0.7488, 0.9005, 0.8735], ["Ti", 0.3469, 0.8596, 0.9281], ["O", 0.7863, 0.7427, 0.6785], ["O", 0.6264, 0.1223, 0.9893], ["O", 0.6104, 0.3785, 0.7201], ["O", 0.5855, 0.0198, 0.822], ["O", 0.3934, 0.7887, 0.628], ["O", 0.7974, 0.1149, 0.8196], ["O", 0.5212, 0.7661, 0.4673], ["N", 0.5221, 0.4097, 0.4798], ["O", 0.3649, 0.0313, 0.6277], ["Ge", 0.612, 0.8435, 0.895], ["O", 0.432, 0.9417, 0.7492], ["N", 0.3398, 0.4264, 0.5577], ["Ti", 0.4443, 0.3194, 0.7208], ["O", 0.6007, 0.613, 0.9957], ["O", 0.3, 0.0039, 0.8209], ["N", 0.2218, 0.6451, 0.6001], ["N", 0.8547, 0.4769, 0.7119], ["N", 0.3, 0.511, 0.8088], ["O", 0.7126, 0.1858, 0.9003], ["O", 0.0174, 0.3018, 0.6714], ["Ge", 0.0304, 0.6531, 0.9056], ["O", 0.0578, 0.1303, 0.8091], ["Ti", 0.3717, 0.371, 0.8271], ["O", 0.5329, 0.3144, 0.6341], ["O", 0.2629, 0.774, 0.8925], ["Ti", 0.6507, 0.1747, 0.8475], ["O", 0.6756, 0.3804, 0.5566], ["O", 0.4756, 0.2245, 0.5268], ["O", 0.3034, 0.7233, 0.7328], ["Ti", 0.2788, 0.5648, 0.7494], ["N", 0.1653, 0.9168, 0.5888], ["O", 0.9596, 0.3709, 0.7888], ["Ge", 0.2103, 0.1238, 0.7837], ["O", 0.9546, 0.9546, 0.7099], ["O", 0.914, 0.0034, 0.463], ["N", 0.0858, 0.4507, 0.5527], ["O", 0.7673, 0.4922, 0.8768], ["O", 0.981, 0.5825, 0.6281], ["O", 0.4599, 0.2697, 0.9553], ["N", 0.1302, 0.5994, 0.4584], ["Ti", 0.8735, 0.1443, 0.9171], ["Ge", 0.0056, 0.8696, 0.5776], ["Ge", 0.2146, 0.0642, 0.6136], ["Ti", 0.4182, 0.8242, 0.5063], ["O", 0.1825, 0.975, 0.747], ["O", 0.1156, 0.1342, 0.9904], ["O", 0.9348, 0.6265, 0.7799], ["O", 0.4052, 0.6819, 0.5358], ["O", 0.9132, 0.8681, 0.6224], ["O", 0.5008, 0.5599, 0.6061], ["O", 0.4254, 0.2962, 0.7769], ["O", 0.6623, 0.6001, 0.4477], ["O", 0.1179, 0.1348, 0.4454], ["O", 0.9236, 0.97, 0.5458], ["Ge", 0.9792, 0.4924, 0.7532], ["N", 0.8257, 0.9988, 0.9553], ["O", 0.2608, 0.9763, 0.9565], ["O", 0.9689, 0.5186, 0.9295], ["N", 0.9937, 0.7714, 0.9453], ["O", 0.491, 0.4391, 0.8731], ["O", 0.4281, 0.7661, 0.9689], ["Ge", 0.6301, 0.1825, 0.6473], ["Ti", 0.8509, 0.5994, 0.6631], ["Ge", 0.4389, 0.03, 0.8475], ["O", 0.4654, 0.9213, 0.5553], ["Ti", 0.8083, 0.9742, 0.5057], ["Ge", 0.992, 0.7503, 0.8104], ["N", 0.2416, 0.3361, 0.4798]]}, "structure_after_r2scan": {"lattice_angstrom": [[10.88, 0.0, 0.0], [0.0, 10.88, 0.0], [0.0, 0.0, 31.481]], "sites_fractional": [["Si", 0.0162, 0.0346, 0.428], ["Si", 0.2116, 0.2488, 0.4348], ["Si", 0.0167, 0.5202, 0.4308], ["Si", 0.2232, 0.7196, 0.4405], ["Si", 0.5164, 0.0334, 0.4338], ["Si", 0.7323, 0.2376, 0.4232], ["Si", 0.5466, 0.5068, 0.4365], ["Si", 0.6553, 0.7555, 0.4527], ["Si", 0.1231, 0.3831, 0.3839], ["Si", 0.3648, 0.1362, 0.3924], ["Si", 0.1225, 0.8682, 0.3942], ["Si", 0.3825, 0.6217, 0.3986], ["Si", 0.625, 0.3794, 0.3835], ["Si", 0.8799, 0.1323, 0.3836], ["Si", 0.6226, 0.8775, 0.3908], ["Si", 0.8777, 0.6247, 0.3877], ["Si", 0.0019, 0.256, 0.3424], ["Si", 0.2484, 0.9974, 0.3488], ["Si", 0.0003, 0.7542, 0.3466], ["Si", 0.2608, 0.5074, 0.3472], ["Si", 0.4942, 0.2498, 0.3456], ["Si", 0.7508, 0.9982, 0.346], ["Si", 0.497, 0.748, 0.3488], ["Si", 0.7536, 0.5026, 0.3444], ["Si", 0.125, 0.125, 0.3024], ["Si", 0.375, 0.375, 0.3024], ["Si", 0.125, 0.625, 0.3024], ["Si", 0.375, 0.875, 0.3024], ["Si", 0.625, 0.125, 0.3024], ["Si", 0.875, 0.375, 0.3024], ["Si", 0.625, 0.625, 0.3024], ["Si", 0.875, 0.875, 0.3024], ["Si", 0.0, 0.0, 0.2592], ["Si", 0.25, 0.25, 0.2592], ["Si", 0.0, 0.5, 0.2592], ["Si", 0.25, 0.75, 0.2592], ["Si", 0.5, 0.0, 0.2592], ["Si", 0.75, 0.25, 0.2592], ["Si", 0.5, 0.5, 0.2592], ["Si", 0.75, 0.75, 0.2592], ["Si", 0.125, 0.375, 0.216], ["Si", 0.375, 0.125, 0.216], ["Si", 0.125, 0.875, 0.216], ["Si", 0.375, 0.625, 0.216], ["Si", 0.625, 0.375, 0.216], ["Si", 0.875, 0.125, 0.216], ["Si", 0.625, 0.875, 0.216], ["Si", 0.875, 0.625, 0.216], ["Si", 0.0, 0.25, 0.1728], ["Si", 0.25, 0.0, 0.1728], ["Si", 0.0, 0.75, 0.1728], ["Si", 0.25, 0.5, 0.1728], ["Si", 0.5, 0.25, 0.1728], ["Si", 0.75, 0.0, 0.1728], ["Si", 0.5, 0.75, 0.1728], ["Si", 0.75, 0.5, 0.1728], ["Si", 0.125, 0.125, 0.1296], ["Si", 0.375, 0.375, 0.1296], ["Si", 0.125, 0.625, 0.1296], ["Si", 0.375, 0.875, 0.1296], ["Si", 0.625, 0.125, 0.1296], ["Si", 0.875, 0.375, 0.1296], ["Si", 0.625, 0.625, 0.1296], ["Si", 0.875, 0.875, 0.1296], ["Si", 0.9994, 0.9968, 0.0871], ["Si", 0.251, 0.251, 0.0849], ["Si", 0.9999, 0.4988, 0.0846], ["Si", 0.2487, 0.7558, 0.0857], ["Si", 0.5004, 0.9959, 0.085], ["Si", 0.7514, 0.2492, 0.0881], ["Si", 0.505, 0.4936, 0.0876], ["Si", 0.7563, 0.7475, 0.085], ["Si", 0.1249, 0.3748, 0.0402], ["Si", 0.3721, 0.1194, 0.0419], ["Si", 0.1179, 0.8735, 0.0412], ["Si", 0.3627, 0.6064, 0.0502], ["Si", 0.62, 0.3616, 0.0448], ["Si", 0.877, 0.1267, 0.0466], ["Si", 0.636, 0.8766, 0.0423], ["Si", 0.8761, 0.6204, 0.0389], ["Si", 0.0082, 0.2292, 0.9999], ["Si", 0.2176, 0.0243, 0.0005], ["Si", 0.0278, 0.723, 0.9959], ["Si", 0.2401, 0.5169, 0.9983], ["Si", 0.5213, 0.2161, 0.9997], ["Si", 0.7443, 0.0247, 0.0002], ["Si", 0.5722, 0.7493, 0.987], ["Si", 0.7164, 0.5084, 0.0037], ["N", 0.7147, 0.9808, 0.7473], ["O", 0.766, 0.2792, 0.6487], ["Ge", 0.6416, 0.4477, 0.8471], ["N", 0.4756, 0.922, 0.8964], ["Ti", 0.7546, 0.8716, 0.6446], ["Ge", 0.5541, 0.6936, 0.8176], ["O", 0.4737, 0.9981, 0.4817], ["O", 0.1404, 0.5707, 0.8758], ["N", 0.6945, 0.1025, 0.5208], ["O", 0.6719, 0.3093, 0.8214], ["Ge", 0.3912, 0.3604, 0.5086], ["Ti", 0.5592, 0.9889, 0.7211], ["Ge", 0.115, 0.9597, 0.6988], ["O", 0.6581, 0.8452, 0.601], ["O", 0.1439, 0.6269, 0.9882], ["Ti", 0.3902, 0.3697, 0.918], ["O", 0.5845, 0.683, 0.8731], ["Ti", 0.752, 0.9254, 0.8042], ["Ti", 0.6152, 0.4368, 0.6087], ["Ge", 0.8675, 0.314, 0.6907], ["N", 0.399, 0.7375, 0.8129], ["Ti", 0.2557, 0.6568, 0.8431], ["O", 0.9097, 0.8733, 0.7987], ["Ge", 0.071, 0.5915, 0.5851], ["Ge", 0.6514, 0.5236, 0.7297], ["Ge", 0.1625, 0.3585, 0.6878], ["O", 0.3103, 0.4723, 0.9558], ["Ti", 0.5427, 0.0731, 0.5423], ["N", 0.1344, 0.4793, 0.728], ["O", 0.9862, 0.4222, 0.4694], ["N", 0.1599, 0.7476, 0.8064], ["O", 0.9706, 0.0096, 0.8924], ["O", 0.7321, 0.5228, 0.6375], ["Ge", 0.2334, 0.7926, 0.626], ["O", 0.7416, 0.8231, 0.4874], ["O", 0.2668, 0.8131, 0.4782], ["O", 0.3989, 0.4781, 0.7206], ["O", 0.5883, 0.0875, 0.6031], ["Ge", 0.1253, 0.4548, 0.4978], ["O", 0.9434, 0.7255, 0.8656], ["O", 0.285, 0.3176, 0.8804], ["O", 0.6699, 0.7802, 0.7957], ["O", 0.1938, 0.1913, 0.5808], ["Ti", 0.3061, 0.832, 0.7731], ["O", 0.2876, 0.2674, 0.7039], ["O", 0.4742, 0.1742, 0.8587], ["Ti", 0.9311, 0.2206, 0.8185], ["Ti", 0.8608, 0.3981, 0.919], ["Ge", 0.8315, 0.0478, 0.7155], ["O", 0.661, 0.787, 0.9473], ["O", 0.1391, 0.0804, 0.6629], ["O", 0.7656, 0.3056, 0.468], ["O", 0.7603, 0.0479, 0.6634], ["O", 0.213, 0.4068, 0.6367], ["Ti", 0.6509, 0.2942, 0.5099], ["Ge", 0.2071, 0.3521, 0.5851], ["O", 0.6002, 0.5402, 0.8031], ["Ti", 0.8903, 0.8843, 0.9139], ["O", 0.6257, 0.1367, 0.4366], ["Ti", 0.4971, 0.9137, 0.6186], ["O", 0.7436, 0.4428, 0.9593], ["N", 0.9222, 0.2568, 0.9563], ["O", 0.5752, 0.9013, 0.672], ["O", 0.9229, 0.2693, 0.8741], ["Ge", 0.3664, 0.5831, 0.5793], ["O", 0.1581, 0.8197, 0.6749], ["O", 0.0073, 0.7156, 0.5562], ["O", 0.8581, 0.2001, 0.7309], ["O", 0.5426, 0.1494, 0.6962], ["O", 0.7494, 0.8884, 0.8742], ["Ti", 0.3488, 0.8471, 0.9301], ["O", 0.7838, 0.7385, 0.6799], ["O", 0.6279, 0.1162, 0.9886], ["O", 0.6138, 0.3697, 0.7214], ["O", 0.5876, 0.0065, 0.8229], ["O", 0.3933, 0.7875, 0.6282], ["O", 0.7997, 0.1015, 0.8207], ["O", 0.5131, 0.7615, 0.468], ["N", 0.5233, 0.4133, 0.4798], ["O", 0.3681, 0.0311, 0.6257], ["Ge", 0.6142, 0.8282, 0.8956], ["O", 0.4358, 0.9315, 0.7506], ["N", 0.341, 0.4241, 0.5589], ["Ti", 0.4485, 0.3106, 0.7225], ["O", 0.6007, 0.6063, 0.9983], ["O", 0.302, 0.9905, 0.8229], ["N", 0.2222, 0.641, 0.6025], ["N", 0.8574, 0.471, 0.7131], ["N", 0.2994, 0.4966, 0.8097], ["O", 0.7143, 0.1769, 0.9008], ["O", 0.0195, 0.2947, 0.6728], ["Ge", 0.0284, 0.6435, 0.9055], ["O", 0.0581, 0.1221, 0.8099], ["Ti", 0.3659, 0.3538, 0.8271], ["O", 0.5372, 0.3118, 0.6344], ["O", 0.2719, 0.7541, 0.8946], ["Ti", 0.6524, 0.1625, 0.848], ["O", 0.6783, 0.379, 0.5571], ["O", 0.4794, 0.2254, 0.5257], ["O", 0.3006, 0.715, 0.7329], ["Ti", 0.2845, 0.5553, 0.7505], ["N", 0.1644, 0.9127, 0.59], ["O", 0.9616, 0.3644, 0.79], ["Ge", 0.2141, 0.1143, 0.7883], ["O", 0.9591, 0.9536, 0.7106], ["O", 0.9134, 0.0042, 0.4637], ["N", 0.0875, 0.4468, 0.5547], ["O", 0.7681, 0.4795, 0.8767], ["O", 0.9841, 0.578, 0.6313], ["O", 0.4636, 0.2649, 0.9552], ["N", 0.1312, 0.5977, 0.4591], ["Ti", 0.8751, 0.1356, 0.9171], ["Ge", 0.0051, 0.8649, 0.5793], ["Ge", 0.2154, 0.0607, 0.614], ["Ti", 0.4127, 0.8238, 0.5078], ["O", 0.1887, 0.9729, 0.7488], ["O", 0.1186, 0.1312, 0.9886], ["O", 0.9395, 0.6226, 0.779], ["O", 0.3988, 0.6809, 0.5367], ["O", 0.9127, 0.8634, 0.6239], ["O", 0.5045, 0.56, 0.606], ["O", 0.4346, 0.2841, 0.7781], ["O", 0.6641, 0.6055, 0.4447], ["O", 0.1174, 0.135, 0.4461], ["O", 0.9227, 0.9628, 0.5465], ["Ge", 0.9828, 0.4853, 0.7542], ["N", 0.8266, 0.9915, 0.9556], ["O", 0.2617, 0.9692, 0.9554], ["O", 0.9715, 0.5093, 0.9307], ["N", 0.9949, 0.7629, 0.9449], ["O", 0.4911, 0.4264, 0.8713], ["O", 0.4292, 0.7593, 0.9726], ["Ge", 0.6326, 0.179, 0.6482], ["Ti", 0.8517, 0.5952, 0.6653], ["Ge", 0.442, 0.0166, 0.8493], ["O", 0.4688, 0.9195, 0.5552], ["Ti", 0.8086, 0.9722, 0.5064], ["Ge", 0.9949, 0.743, 0.8113], ["N", 0.2432, 0.3353, 0.4806]]}, "definitions": "The barrier for holes is the channel's valence edge less the insulator's, and that for electrons is the insulator's conduction edge less the channel's. By our own rule, the glass's valence edge passes over one filled level for every 20 anions, which in oxides usually puts it 0.2 to 0.7 eV under the highest, and with nitrogen can put it further. Its conduction edge passes over up to as many empty levels that are spread over fewer than ten atoms.", "notes_on_the_results": {"why_null": "Most of this design's stacks have no gap, so charge can cross their interfaces and pin the line-up. The mean barriers are left null, as are those of each stack with no gap."}, "run_times": ["r²SCAN and HSE06 on the channel's crystal in our DFT code (8 atoms): 26 s on 16 vCPUs (Intel Xeon).", "melt, quench and vibrations of the glass with PET-MAD, 6 runs (113 atoms): 2,530 to 3,246 s each on 4 vCPUs (AMD EPYC).", "r²SCAN relaxation of the glass in our DFT code, 6 runs (113 atoms): 341 to 822 s each on 16 vCPUs (AMD EPYC, Intel Xeon).", "levels of the glass in our DFT code, once with HSE06 and twice with dielectric-dependent PBE0, 6 runs (113 atoms): 403 to 1,390 s each on 16 vCPUs (AMD EPYC, Intel Xeon).", "melt and quench of the insulator on the channel with PET-MAD, 10 runs (227 atoms): 1,005 to 5,344 s each on 16 vCPUs (AMD EPYC).", "r²SCAN relaxation of the stack in our DFT code, 10 runs (227 atoms): 140 to 290 s each on 16 vCPUs (AMD EPYC, Intel Xeon)."]}